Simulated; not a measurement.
{"formula": "Sr3Ga4O9", "space_group": "P-1", "property": "spin–orbit splittings at the band edges", "method": {"name": "r²SCAN with spin–orbit coupling", "program": "dft", "known_error": "In our tests on 11 semiconductors with no atom heavier than tellurium, r²SCAN's split-off energies were typically 5% under the measured ones (in Carrier and Wei, arXiv:cond-mat/0403409), while its gaps are usually too narrow, and its spin splittings have had only one test against measurement (Sakano et al., arXiv:1205.3005)."}, "notes": ["The bands, and so the gap, were made self-consistent with spin–orbit coupling, with no atom moved.", "The crystal has an inversion, which with time reversal keeps every level twofold, so no band's spins are split.", "Coordinates of k are in the reciprocal axes of the conventional cell.", "The remaining notes are on the crystal's structure and ground state.", "The gap in r²SCAN is typically 20 to 30% too narrow, by our tests."], "structure": {"cell": {"a": 6.753, "b": 8.036, "c": 9.719, "alpha": 85.11, "beta": 72.59, "gamma": 74.34}, "sites": [["Sr", "2i", 0.0589, 0.0523, 0.1887], ["Sr", "2i", 0.1852, 0.5687, 0.1771], ["Sr", "2i", 0.3129, 0.2151, 0.4609], ["Ga", "2i", 0.2511, 0.7498, 0.4433], ["Ga", "2i", 0.3356, 0.5515, 0.7335], ["Ga", "2i", 0.3907, 0.1707, 0.8005], ["Ga", "2i", 0.4388, 0.8052, 0.9189], ["O", "2i", 0.0197, 0.8169, 0.3759], ["O", "2i", 0.2063, 0.3733, 0.7627], ["O", "2i", 0.2168, 0.7409, 0.6383], ["O", "2i", 0.2425, 0.0155, 0.8984], ["O", "2i", 0.2921, 0.2426, 0.2028], ["O", "2i", 0.3012, 0.6359, 0.9123], ["O", "2i", 0.377, 0.5223, 0.3711], ["O", "2i", 0.4106, 0.8009, 0.1142], ["O", "2i", 0.4366, 0.8975, 0.3849]], "relaxed_in": "r²SCAN", "starting_structure": "a calculated one from the Materials Project"}, "values": {"r²SCAN_gap_without_the_coupling_eV": 3.55, "r²SCAN_gap_with_the_coupling_eV": 3.55, "valence_top_at": "near k = (0.44, 0.58, 0.21)", "conduction_bottom_at": "Γ", "valence_spin_splitting_meV": 0, "valence_spin_splitting_coefficient_α_eV_Å": 0, "conduction_spin_splitting_meV": 0, "conduction_spin_splitting_coefficient_α_eV_Å": 0}, "ground_state": {"method": "r²SCAN", "program": "dft", "energy_above_hull_meV_per_atom": 0, "magnetic_order": "none"}, "notes_on_the_results": {"notes": ["Without the coupling, neither edge is a threefold level that lies clear of the other bands, so no split-off energy is given."]}, "run_times": {"this_property": ["r²SCAN+SOC single point with band energies (32 atoms, 24 k-points, with a search for the band edges): 75 min on 16 vCPUs (AMD EPYC)."]}}